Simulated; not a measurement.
{"formula": "UO", "space_group": "C2/m", "property": "the band gap in the modified Becke–Johnson potential, a semilocal stand-in for a hybrid", "method": {"name": "the mBJ potential, starting from the crystal as relaxed in r²SCAN+U (U = 1 eV on uranium)", "program": "VASP 6.6.1", "run_in": "mBJ", "in_general": "Tran and Blaha's potential (2009) is made for gaps. It is self-consistent on the ground state's structure and magnetic order, without spin–orbit coupling. In our tests against measured gaps, it erred by 0.2 eV without bias for 29 common s–p semiconductors, where r²SCAN was 0.55 too low. mBJ averaged 0.7 too low for wide-gap insulators, 0.4 for empty d shells and 1.3 for copper(I). Open d shells can be far off. VASP gives the potential and its levels, and our own scripts find the band edges.", "caveats": ["In an insulator, potentials of this kind put the f levels of U too near the Fermi level. So a real gap that involves them usually comes out too small, and is often missing where the shell holds electrons. With a partly filled shell mBJ's gap can also depend on the program. In our four tests, VASP and an all-electron code differed by 0.2 eV with Gd, and by 0.6 to 1.2 with Eu or Np, in both directions.", "The authors of mBJ fitted its two parameters to the measured band gaps of 23 solids, and this crystal may have been among them.", "Rock-salt UO is known only with some C or N in place of O. This is the ideal pure compound."]}, "notes": ["In an insulator, potentials of this kind put the f levels of U too near the Fermi level. So a real gap that involves them usually comes out too small, and is often missing where the shell holds electrons. With a partly filled shell mBJ's gap can also depend on the program. In our four tests, VASP and an all-electron code differed by 0.2 eV with Gd, and by 0.6 to 1.2 with Eu or Np, in both directions."], "caution": "Some of these results are doubtful; see the notes after them.", "structure": {"cell": {"a": 5.926, "b": 3.45, "c": 3.63, "beta": 122.95}, "sites": [["U", "2a", 0, 0, 0], ["O", "2d", 0, 0.5, 0.5]], "relaxed_in": "r²SCAN+U (U = 1 eV on uranium)", "starting_structure": "a calculated one from the Materials Project"}, "values": {"band_gap_in_mBJ_in_eV": 0, "excess_of_the_least_direct_gap_over_the_band_gap_in_mBJ_in_eV": null}, "notes_on_the_results": {"notes": ["Band gap in mBJ, by VASP, on the structure and in the magnetic order that r²SCAN+U gave: none, as the valence and conduction bands overlap, by at least 0.58 eV. It keeps the ground state's symmetry and order of moments, so a gapped state with the orbitals or the charges ordered otherwise would be missed. It has no U, but was started by a run in r²SCAN with one, in the ground state's filling of the f orbitals, and ended with markedly different occupations.", "The potential's strength c, which follows from the cell's mean of |∇ρ|/ρ, is 1.26. Becke and Johnson's own potential has c = 1.", "Band gap in r²SCAN+U itself, by our DFT code in the ground state: none, as the valence and conduction bands overlap, by at least 0.37 eV.", "Moments within atomic spheres in mBJ: U 1.97 μB (r²SCAN+U has 2.33)."], "on_the_method": {"caveats": ["The run that gave this gap has no U, but was started by a run in r²SCAN with one, in the ground state's filling of the f orbitals, and ended with markedly different occupations."]}}, "run_times": {"this_calculation": ["VASP, mBJ ground state and band-edge search, including its r²SCAN+U start (4 atoms, 360 k-points, spin-polarised): 12 min on 16 vCPUs (AMD EPYC)."]}}